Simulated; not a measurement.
{"formula": "GaP2O6F", "space_group": "C2/c", "property": "effective masses", "method": {"name": "r²SCAN without spin–orbit coupling or phonons, as the bare bands' conductivity masses, averaged over each edge's carriers at 300 K", "program": "The DFT code and BoltzTraP2 26.3.1", "known_error": "We have no test on bands as narrow as its holes', whose masses depend strongly on the functional, and whose real carriers often hop as small polarons, while in our tests the electrons' masses of 12 semiconductors were 8% off HSE06's."}, "notes": ["A carrier's mass is the harmonic mean over directions.", "The distance to the next band is the least at one k-point, among the states within 0.1 eV of the edge.", "Coordinates of k are in the reciprocal axes of the conventional cell.", "The remaining notes are on the crystal's structure and ground state.", "The gap in r²SCAN is typically 20 to 30% too narrow, by our tests."], "values": {"electron_mass_mₑ": 0.6, "electron_masses_by_direction_mₑ": {"at 29° from [101]": 0.53, "at 21° from [10−1]": 0.6, "along b": 0.68}, "electron_density_of_states_mass_mₑ": 0.59, "effective_density_of_conduction_states_at_300_K_per_cm3": 1.1e+19, "conduction_bottom_at": "Γ", "distance_to_the_next_conduction_band_eV": 1.11, "hole_mass_mₑ": 3.4, "hole_masses_by_direction_mₑ": {"normal to the bc plane": 1.4, "along b": 6.5, "along c": 32}, "hole_density_of_states_mass_mₑ": 5.7, "effective_density_of_valence_states_at_300_K_per_cm3": 3.4e+20, "valence_top_at": "zone-boundary point k = (0, 1, 0)", "distance_to_the_next_valence_band_eV": 0.04}, "structure": {"cell": {"a": 10.956, "b": 11.875, "c": 4.208, "beta": 111.11}, "sites": [["Ga", "4e", 0, 0.2237, 0.25], ["P", "8f", 0.2322, 0.4203, 0.5541], ["O", "8f", 0.1279, 0.1073, 0.369], ["O", "8f", 0.1324, 0.3369, 0.3649], ["O", "8f", 0.2045, 0.4575, 0.8809], ["F", "4e", 0, 0.774, 0.25]], "relaxed_in": "r²SCAN", "starting_structure": "a calculated one from the Alexandria database"}, "ground_state": {"method": "r²SCAN", "program": "dft", "energy_above_hull_meV_per_atom": 73, "magnetic_order": "none"}, "run_times": {"this_property": ["r²SCAN single point with band energies, 5 runs (20 atoms, 36 k-points): from 11 s (bands at 65 k-points) to 23 s (bands at 299 k-points) on 16 vCPUs (AMD EPYC), summing to 82 s.", "BoltzTraP2, band interpolation and Boltzmann transport (20 atoms, 7 bands, 443 irreducible k-points): 8 s on 4 vCPUs (AMD EPYC).", "Together these used 22 vCPU-minutes."]}}